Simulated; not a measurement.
{"formula": "Sc3MgAl", "space_group": "Cmcm", "property": "orbital make-up of the electronic states", "method": {"name": "r²SCAN, with Löwdin's projections of the states", "program": "our DFT code", "known_error": "In our tests on 61 crystals, our DFT code and VASP agreed within 0.05 eV on a centre and 1 point on a share nine times in ten, but another choice of orbitals often changes a share by 10 to 60% of itself, and typically moves a centre by 0.1 eV, or by 0.3 for an early metal's d and 0.7 for a metal's p."}, "notes": ["Our DFT code projects the states on free atoms' orbitals, made orthogonal by Löwdin's method, and our own script averages over energy, so counts and shares are approximate.", "A shell's centre is the mean energy of the middle 80% of its filled states, over all its element's atoms, and its marks are the means around their 10% and 90% points. Its count includes its share of the bonds, so a formally empty shell has one too.", "Energies are from the Fermi level, and states are counted down to −17 eV. A shell may have gaps between its marks, so its centre is a mean and needn't be a level. Weight in a distant band can pull a mark far out, and the centre too.", "Densities of states are of both spins, and are converged to about 5%, except beside narrow peaks and in dips. Those at the Fermi level are averaged over about 0.1 eV, so beside a steep edge they take in its tail.", "The rest of the states lies in shells that aren't named, such as most elements' outer s, or in no orbital, as between the atoms. Most metals' empty p shells aren't projected on, so their neighbours' counts and shares take in part of that weight.", "The d shell of Sc is wide enough to take in part of the neighbours' states, so its weight in the filled states and at the Fermi level can be too high.", "The remaining notes are on the crystal's structure and ground state.", "r²SCAN can give a metal moments that are too large, or that the real one lacks, and can choose the wrong order."], "structure": {"cell": {"a": 4.846, "b": 18.582, "c": 4.846}, "sites": [["Sc", "4c", 0, 0.0567, 0.25], ["Sc", "4c", 0, 0.2499, 0.25], ["Sc", "4c", 0, 0.4429, 0.25], ["Mg", "4c", 0, 0.6538, 0.25], ["Al", "4c", 0, 0.8447, 0.25]], "relaxed_in": "r²SCAN", "starting_structure": "a calculated one from the Alexandria database"}, "values": {"filled_shells": {"Sc 3d": {"electrons_per_atom": 1.9, "centre_eV": -1.15, "lower_mark_eV": -3.1, "upper_mark_eV": -0.3}, "Al 3p": {"electrons_per_atom": 3.0, "centre_eV": -2.01, "lower_mark_eV": -3.9, "upper_mark_eV": -0.7}}, "states_at_the_fermi_level_per_eV_per_atom": 0.68, "mean_states_per_eV_per_atom_in_ranges_from_the_fermi_level": {"−1.5 to 0 eV": 0.84, "−0.3 to 0 eV": 0.55, "0 to 0.3 eV": 0.61, "0 to 1.5 eV": 1.0}, "shares_at_the_fermi_level_percent": {"Sc 3d": 79, "Al 3p": 5, "the rest": 16}, "states_at_the_fermi_level_per_eV_per_atom_of_its_element": {"Sc 3d": 0.9, "Al 3p": 0.17}}, "ground_state": {"method": "r²SCAN", "program": "our DFT code", "energy_above_hull_meV_per_atom": 16, "magnetic_order": "ferrimagnetic"}, "notes_on_the_results": {"notes": ["Within 1.5 eV of the Fermi level the density of states, per eV and atom and averaged over about 0.1 eV, is highest (2.06) at +1.45 eV. Within 1.5 eV of the Fermi level it is lowest (0.53) at −0.20 eV."]}, "run_times": {"this_property": ["Our DFT code, r²SCAN single point with density of states (10 atoms, 8×8×8 k-mesh, 14×14×14 k-mesh for the density of states, spin-polarised): 81 s on 16 vCPUs (AMD EPYC)."]}}